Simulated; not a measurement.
{"formula": "Na3HoI6", "space_group": "C2", "property": "Bader charges", "method": {"name": "r²SCAN+rVV10, with Bader's analysis of the density", "program": "our DFT code", "known_error": "In our tests on ten compounds of lanthanides with 4f in the core, our DFT code's charge on the lanthanide was 0.03 to 0.08 e higher than VASP's, and no other element's differed by more."}, "notes": ["A Bader charge is not an oxidation state: in a salt it's usually smaller, and in an alloy it also counts how the atoms share the space.", "Our own script averages the atoms' charges, and gives any maximum of the density on a bond between two like atoms of a non-metal or metalloid to those atoms.", "The values leave out spin–orbit coupling.", "The remaining notes are on the crystal's structure and ground state.", "Ho is calculated as trivalent, with its 4f electrons held in the core, so their moment and levels are left out. Its PAW file is pslibrary's, regenerated with an added f projector that was set by agreement with VASP.", "The gap in r²SCAN+rVV10 is usually too narrow, but the 4f levels that are left out, above all Pr's and Tb's, can really lie inside a wide gap, and make the real one narrower still.", "With spin–orbit coupling a gap in r²SCAN+rVV10 is usually too narrow, so it needn't be nearer the real one than the gap without.", "The ground state's values with spin–orbit coupling are our DFT code's without it, plus the changes that VASP finds in r²SCAN, since our DFT code can't add it with our PAW files that hold 4f electrons in the core."], "caution": "The crystal's structure or ground state is in some doubt; see the notes after the results.", "values": {"mean_charges_e": {"Na": 0.86, "Ho": 1.92, "I": -0.75}, "mean_basin_volumes_Å3": {"Na": 10.0, "Ho": 16.8, "I": 53.5}}, "structure": {"cell": {"a": 7.739, "b": 13.327, "c": 7.681, "beta": 110.08}, "sites": [["Na", "2a", 0, 0, 0], ["Na", "2a", 0, 0.3352, 0], ["Na", "2b", 0, 0.4965, 0.5], ["Ho", "2a", 0, 0.6681, 0], ["I", "4c", 0.2429, 0.5094, 0.2466], ["I", "4c", 0.2359, 0.6678, 0.7584], ["I", "4c", 0.2425, 0.8264, 0.2462]], "relaxed_in": "r²SCAN+rVV10", "starting_structure": "a calculated one, made by putting other elements into a structure from the Materials Project or the Crystallography Open Database and relaxing it with the learned potential PET-OMat"}, "ground_state": {"method": "r²SCAN+rVV10", "program": "our DFT code", "energy_above_hull_meV_per_atom": 10, "magnetic_order_without_4f_moments": "none"}, "notes_on_the_results": {"notes": ["The remaining notes are on the crystal's structure and ground state.", "Learned potentials relaxed some other structures of this formula and put them higher, and DFT didn't calculate them, so one may still be lower.", "The ground state's band edges weren't searched for again with spin–orbit coupling, so its gap with that may be too wide."]}, "run_times": {"this_property": ["Our DFT code, r²SCAN+rVV10 single point with Bader charges (10 atoms, 5×5×5 k-mesh): 26 s on 16 vCPUs (Intel Xeon)."]}}